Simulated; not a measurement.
{"formula": "TmMo6Se8", "space_group": "R-3", "property": "surface energy and work function", "of": {"face": "(1 1 -2 0)", "termination": "Se, with Se at 1.16 Å and Mo at 1.48 Å beneath it as cut"}, "method": {"name": "r²SCAN on a slab", "program": "our DFT code", "known_error": "In our r²SCAN tests, work functions were 0.2 eV too low on average and up to 0.7 (37 faces of 16 crystals), and five elements' mean surface energies within 21% of measurement; compounds' are untested."}, "notes": ["The surface stress is rough: in our test on one face of a metal, it went from 0.8 to 1.9 N/m with the mesh and the thickness.", "The cut isn't flat, but goes round some atoms.", "The cut breaks 6.2 Mo–Se (2.75 Å) and 6.2 Tm–Se (3.08 Å) bonds per nm², for the two new faces together.", "The slab is bare and stoichiometric. A learned potential (PET-OMat) chose its cut and starting positions, from which r²SCAN relaxed it. A reconstruction may have been missed, and no other thickness was tried.", "The remaining notes are on the crystal's structure and ground state.", "Tm is calculated as trivalent, with its 4f electrons held in the core, so their moment and levels are left out. Its PAW file is pslibrary's, regenerated with an added f projector that was set by agreement with VASP."], "values": {"surface_energy_J_per_m2": 0.43, "work_function_eV": 5.16, "tensile_surface_stress_averaged_over_directions_N_per_m": 1.2, "outer_atoms_move_out_from_slab_middle_A": {"Se": 0.05}}, "structure": {"cell": {"a": 9.494, "c": 11.75}, "sites": [["Tm", "3a", 0, 0, 0], ["Mo", "18f", 0.0181, 0.17, 0.4057], ["Se", "6c", 0, 0, 0.2351], ["Se", "18f", 0.0067, 0.6259, 0.7483]], "relaxed_in": "r²SCAN", "starting_structure": "a calculated one from the Materials Project", "slab": {"atoms": 45, "thickness_A": 14.2, "surface_cell": {"a": 6.74, "b": 9.56, "gamma": 89.4}}}, "ground_state": {"method": "r²SCAN", "program": "our DFT code", "energy_above_hull_meV_per_atom": 27, "magnetic_order_without_4f_moments": "none"}, "notes_on_the_results": {"notes": ["The remaining notes are on the crystal's structure and ground state.", "The ground state's Fermi level lies about 0.2 eV below a gap of about 1.0 eV, with 1 hole between them for every 15 atoms."]}, "run_times": {"this_property": ["The learned potential PET-OMat, first guess at the structure, which DFT may not use (15 atoms): 11 s on 4 vCPUs (AMD EPYC).", "The learned potential PET-OMat, screening and relaxations of candidate slabs, 3 runs (at most 112 atoms): from 84 s (1 face) to 7.0 min (15 faces) on 16 vCPUs (AMD EPYC), summing to 10 min.", "Our DFT code, r²SCAN relaxation in a fixed cell, 3 runs (cell with vacuum, 6 steps): from 74 s to 1.9 min (both of those: 45 atoms, 24 k-points) on 16 vCPUs (AMD EPYC), summing to 4.8 min.", "Our DFT code, r²SCAN single point, 6 runs: from 48 s (15 atoms, 756 k-points) to 2.8 min (60 atoms, 45 k-points, cell with vacuum) on 16 vCPUs (AMD EPYC), summing to 9.5 min.", "Together these used 6.6 vCPU-hours.", "These runs were for 3 cuts of its faces together."]}}